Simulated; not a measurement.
{"formula": "K3PtH5", "space_group": "P4/mbm", "property": "Seebeck coefficient against doping and temperature", "of": {"carriers": "holes"}, "method": {"name": "Boltzmann equation at a constant relaxation time, on HSE06's bands with spin–orbit coupling, as our own script fitted them to its levels and r²SCAN's", "program": "The DFT code and BoltzTraP2 26.3.1", "known_error": "In our only tests with gaps over 1 eV in r²SCAN, on three oxides and TiCoSb, whose gaps reach 2.2 eV, it fell short of all 14 measured coefficients, typically by a third."}, "notes": ["BoltzTraP2 interpolated the bands from 113 k-points that symmetry leaves distinct, and misses further points near the edges by about 3 meV.", "Each mass is that of one parabolic band with as many holes and the same conductivity or Seebeck coefficient.", "The values without an axis are for grains of all orientations side by side.", "While one sign of carrier conducts, the coefficient depends on how the relaxation time changes with energy, and not on its length. The second set of values has scattering in proportion to the density of states, which in doped crystals missed measurements by more, nearly always falling short, and sometimes had the wrong sign.", "Doping only moves the Fermi level in the static crystal's bands, which is crude at 10²¹ per cm³. Phonon drag and polarons are left out, and whether the crystal can be so doped or so heated isn't calculated.", "The remaining notes are on the crystal's structure and ground state.", "The gap in r²SCAN is typically 20 to 30% too narrow, by our tests."], "caution": "Some of these results are doubtful; see the notes after them.", "structure": {"cell": {"a": 7.356, "c": 5.719}, "sites": [["K", "2a", 0, 0, 0], ["K", "4h", 0.1833, 0.6833, 0.5], ["Pt", "2d", 0, 0.5, 0], ["H", "2b", 0, 0, 0.5], ["H", "8k", 0.3869, 0.8869, 0.2011]], "relaxed_in": "r²SCAN", "starting_structure": "a calculated one from the Materials Project"}, "values": {"net_doping_per_cm3": [1e+18, 1e+19, 1e+20, 1e+21], "seebeck_coefficient_microvolt_per_K": {"300 K": [581, 383, 194, 57], "600 K": [691, 493, 298, 132], "900 K": [774, 575, 379, 198]}, "seebeck_coefficient_with_scattering_by_density_of_states_microvolt_per_K": {"300 K": [523, 326, 139, -19], "600 K": [622, 423, 228, 48], "900 K": [698, 500, 303, 119]}, "seebeck_coefficient_by_axis_microvolt_per_K": {"a": {"300 K": [579, 382, 191, 47], "600 K": [683, 485, 290, 120], "900 K": [763, 564, 368, 186]}, "c": {"300 K": [585, 388, 200, 78], "600 K": [709, 511, 318, 154], "900 K": [795, 596, 400, 219]}}, "conductivity_over_relaxation_time_1e18_per_ohm_m_s": {"300 K": [0.012, 0.12, 1.2, 7.0], "600 K": [0.007, 0.07, 0.67, 4.6], "900 K": [0.004, 0.04, 0.39, 3.1]}, "conductivity_over_relaxation_time_by_axis_1e18_per_ohm_m_s": {"a": {"300 K": [0.013, 0.13, 1.3, 7.1], "600 K": [0.0073, 0.072, 0.69, 4.5], "900 K": [0.0039, 0.039, 0.38, 3.0]}, "c": {"300 K": [0.011, 0.1, 1.0, 6.9], "600 K": [0.0065, 0.065, 0.62, 4.7], "900 K": [0.004, 0.04, 0.4, 3.4]}}, "fermi_level_below_the_valence_band_top_eV": {"300 K": [-0.11, -0.05, 0.02, 0.13], "600 K": [-0.3, -0.18, -0.06, 0.08], "900 K": [-0.53, -0.35, -0.17, 0.02]}, "conductivity_mass_in_electron_masses": {"300 K": [2.3, 2.3, 2.4, 4.0], "600 K": [4.0, 4.0, 4.2, 6.2], "900 K": [7.1, 7.1, 7.3, 9.0]}, "seebeck_mass_in_electron_masses": {"300 K": [2.0, 2.0, 2.0, 1.9], "600 K": [2.3, 2.3, 2.3, 2.5], "900 K": [2.9, 2.9, 2.9, 3.1]}, "highest_power_factor_over_relaxation_time_1e10_W_per_m_K2_s": {"300 K": 4.6, "600 K": 8.5, "900 K": 12}, "doping_at_that_power_factor_per_cm3": {"300 K": 2e+20, "600 K": 5e+20, "900 K": 1e+21}, "seebeck_coefficient_at_that_power_factor_microvolt_per_K": {"300 K": 157, "600 K": 173, "900 K": 198}, "gap_of_these_bands_eV": 4.14}, "ground_state": {"method": "r²SCAN", "program": "dft", "energy_above_hull_meV_per_atom": 4, "magnetic_order": "none"}, "notes_on_the_results": {"notes": ["The bands are r²SCAN's, corrected by a fit to HSE06's own levels at 48 k-points. Near the edges the fit misses a point that is left out of it by about 10 meV, on average.", "The bands have a gap of 4.14 eV, against a gap of 3.45 eV in r²SCAN with spin–orbit coupling.", "Within 0.3 eV of their top, the valence bands have maxima at Z (one valley), at R (one valley, 0.20 eV lower) and at Z (one valley, 0.27 eV lower). Valleys with a barrier of under 15 meV between them count as one.", "The highest power factor is sought among the dopings of 10¹⁷ to 10²¹ per cm³ that give the coefficient the carriers' own sign, and leave the Fermi level within 0.5 eV of the gap. At 900 K it is still rising at one of those limits."]}, "run_times": {"this_property": ["r²SCAN+SOC single point with band energies, 4 runs (18 atoms, 36 k-points): from 9 s (bands at 6 k-points) to 35 s (bands at 86 k-points) on 16 vCPUs (AMD EPYC), summing to 76 s.", "Gaussian-process model of a hybrid's correction to the bands, 4 runs: 2 s each on 4 vCPUs (Intel Xeon), summing to 8 s.", "HSE06+SOC single point with band energies, 3 runs (18 atoms, 3×3×3 k-mesh, light settings): from 79 s (bands at 12 k-points) to 2.0 min (bands at 18 k-points) on 16 vCPUs, summing to 4.8 min.", "BoltzTraP2, band interpolation and Boltzmann transport (18 atoms, 11 bands, 113 irreducible k-points): 7 s on 4 vCPUs (Intel Xeon).", "BoltzTraP2, band interpolation and search for valleys (18 atoms, 11 bands, 113 irreducible k-points): 3 s on 4 vCPUs (Intel Xeon).", "Together these used 97 vCPU-minutes."]}}